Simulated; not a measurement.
{"formula": "BaAl(BO3)F2", "space_group": "P-62c", "property": "surface energy and band edges", "of": {"face": "(0 0 0 1)", "terminations": ["AlBO3, with F at 1.84 Å beneath it as cut", "F, with Ba at 0.50 Å beneath it as cut"]}, "method": {"name": "r²SCAN on a slab, with HSE06 for the band edges that are marked so", "program": "dft", "known_error": "In our tests on ten faces, ionisation energies were on average 0.4 eV off in HSE06 and 0.8 in r²SCAN, and up to 1.1 and 1.7 too low (MgO), and seven faces' affinities 0.3 and 0.4 eV off on average, and up to 0.9 and 1.2; the surface energy is untested."}, "notes": ["The band edges are the crystal's own, and leave out the face's states in the gap, which either side may hold.", "The cut breaks 14.5 Ba–O (2.93 Å) and 4.8 Al–F (1.84 Å) bonds per nm², for the two new faces together.", "The slab's two sides differ, so its energy and stress are their means, and any pair of numbers is in the order of the terminations.", "The slab is bare and stoichiometric. A learned potential (PET-OMat) chose its cut and starting positions, from which r²SCAN relaxed it, with its middle held. A reconstruction may have been missed.", "The remaining notes are on the crystal's structure and ground state.", "The gap in r²SCAN is typically 20 to 30% too narrow, by our tests."], "caution": "Some of these results are doubtful; see the notes after them.", "structure": {"cell": {"a": 4.887, "c": 9.373}, "sites": [["Ba", "2a", 0, 0, 0], ["Al", "2c", "1/3", "2/3", 0.25], ["B", "2d", "2/3", "1/3", 0.25], ["O", "6h", 0.3829, 0.0555, 0.25], ["F", "4f", "1/3", "2/3", 0.0538]], "relaxed_in": "r²SCAN", "starting_structure": "a measured one from the Crystallography Open Database", "slab": {"atoms": 48, "thickness_A": 28.1, "surface_cell": {"a": 4.89, "b": 4.89, "gamma": 120.0}}}, "values": {"mean_surface_energy_J_per_m2": 0.66, "ionisation_energy_eV": [8.07, 6.37], "electron_affinity_eV": [0.86, -0.83], "ionisation_energy_hse06_eV": [8.96, 7.26], "electron_affinity_hse06_eV": [0.66, -1.04], "filled_surface_states_above_valence_top_eV": 0.45, "mean_tensile_surface_stress_averaged_over_directions_N_per_m": 0.9, "outer_atoms_move_out_from_slab_middle_A": [{"Al": -0.21, "B": 0.07, "O": 0.04}, {"F": -0.03}]}, "ground_state": {"method": "r²SCAN", "program": "dft", "energy_above_hull_meV_per_atom": 0, "magnetic_order": "none"}, "notes_on_the_results": {"notes": ["The slab's lowest empty level lies 1.2 eV below the crystal's conduction band. It isn't counted as a state of the face, since it is bound by under 0.7 eV, if at all, and so probably spreads into the vacuum.", "The gap is wider than any in our tests, so the band edges may be off by more than in those.", "The remaining notes are on the crystal's structure and ground state.", "The crystal's relaxation began in space group P-6 with 16 atoms in the primitive cell, and ended within 0.03 Å of the higher symmetry of space group P-62c."]}, "run_times": {"this_property": ["The learned potential PET-OMat, first guess at the structure, which DFT may not use (16 atoms): 10 s on 4 vCPUs (AMD EPYC).", "The learned potential PET-OMat, screening and relaxations of candidate slabs, 4 runs: from 3.7 min (at most 128 atoms, 1 face) to 9.5 min (at most 128 atoms, 13 faces) on 16 vCPUs (AMD EPYC), summing to 23 min.", "r²SCAN single point, 6 runs (cell with vacuum): from 20 s (48 atoms, 25 k-points) to 64 s (80 atoms, 15 k-points) on 16 vCPUs (AMD EPYC), summing to 4.1 min.", "r²SCAN single point, 7 runs: from 10 s (16 atoms, 75 k-points) to 54 s (48 atoms, 6 k-points, cell with vacuum) on 4 vCPUs (AMD EPYC), summing to 3.5 min.", "r²SCAN relaxation in a fixed cell, 6 runs (cell with vacuum): from 8 s (32 atoms, 16 k-points, 4 steps) to 64 s (96 atoms, 8 k-points, 8 steps) on 16 vCPUs (AMD EPYC), summing to 4.1 min.", "r²SCAN single point with band energies, 3 runs (cell with vacuum): from 38 s (48 atoms, 25 k-points, bands at 14 k-points) to 2.4 min (96 atoms, 10 k-points, bands at 18 k-points) on 16 vCPUs (AMD EPYC), summing to 5.2 min.", "r²SCAN single point with band energies, 2 runs (16 atoms, bands at 1 k-point): 10 s (32 k-points) and 10 s (75 k-points) on 4 vCPUs (AMD EPYC).", "HSE06 single point with band energies (16 atoms, 32 k-points, bands at 2 k-points): 19 s on 16 vCPUs (AMD EPYC).", "HSE06 single point, 3 runs (cell with vacuum): from 65 s (32 atoms, 9 k-points) to 12 min (48 atoms, 6 k-points) on 16 vCPUs (AMD EPYC), summing to 25 min.", "Together these used 17 vCPU-hours.", "These runs were for 3 cuts of its faces together."]}}